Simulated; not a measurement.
{"formula": "Tl3Ca2US6", "space_group": "C2/m", "property": "effective masses", "method": {"name": "r²SCAN+rVV10 without spin–orbit coupling or phonons, as the bare bands' conductivity masses, averaged over each edge's carriers at 300 K", "program": "The DFT code and BoltzTraP2 26.3.1"}, "notes": ["A carrier's mass is the harmonic mean over directions.", "The distance to the next band is the least at one k-point, among the states within 0.1 eV of the edge.", "The moments are held in their order, which a real crystal may have lost at 300 K. Another order, even of nearly the same energy, can halve or double a heavy mass.", "Values are capped at 50 mₑ. A heavier mass is only rough, and the interpolation's noise can make it far too light.", "In reality an actinide's 5f bands are much changed by spin–orbit coupling and by correlation, which are left out, so the figures for any edge that is made of them are only a rough guide.", "The remaining notes are on the crystal's structure and ground state.", "A partly filled 5f shell has several states in r²SCAN, and a calculation can end in one that is up to 0.1 eV per atom above the lowest, with another gap and another ranking of the magnetic orders.", "The ground state's moments on uranium are the spins alone, without the orbital moments that spin–orbit coupling brings. The real moments on uranium, and their order, may be quite different, or they may vanish.", "r²SCAN puts the filled 5f levels of uranium too high and the empty ones too low, so the real gap may be much wider than r²SCAN's.", "With spin–orbit coupling a gap in r²SCAN+rVV10 is usually too narrow, so it needn't be nearer the real one than the gap without.", "r²SCAN+rVV10 can choose the wrong magnetic order, or give one to a crystal that really has none."], "caution": "Some of these results are doubtful; see the notes after them.", "structure": {"cell": {"a": 6.997, "b": 12.076, "c": 7.736, "beta": 107.25}, "sites": [["Tl", "2a", 0, 0, 0], ["Tl", "4g", 0, 0.3295, 0], ["Ca", "4h", 0, 0.166, 0.5], ["U", "2d", 0, 0.5, 0.5], ["S", "4i", 0.2585, 0, 0.7073], ["S", "8j", 0.2218, 0.3449, 0.6993]], "relaxed_in": "r²SCAN+rVV10", "starting_structure": "a calculated one from the Alexandria database"}, "values": {"electron_mass_mₑ": 5.0, "electron_masses_by_direction_mₑ": {"along a": 2.1, "along b": 8.9, "normal to the ab plane": "over 50"}, "electron_density_of_states_mass_mₑ": 8.0, "effective_density_of_conduction_states_at_300_K_per_cm3": 5.7e+20, "distance_to_the_next_conduction_band_of_its_spin_eV": 0.0, "hole_mass_mₑ": "over 50", "hole_masses_by_direction_mₑ": {"along b": "over 50", "at 7° from the normal to the bc plane": "over 50", "at 7° from c": "over 50"}, "hole_density_of_states_mass_mₑ": 23, "effective_density_of_valence_states_at_300_K_per_cm3": 2.8e+21, "distance_to_the_next_valence_band_of_its_spin_eV": 0.17}, "ground_state": {"method": "r²SCAN+rVV10", "program": "dft", "energy_above_hull_meV_per_atom": 0, "magnetic_order": "antiferromagnetic"}, "notes_on_the_results": {"notes": ["Electrons: 2.08 mₑ along a, 8.93 along b and 330 normal to the ab plane, with a harmonic mean of 5.03. Their density-of-states mass, with all bands and valleys, is 8.00 mₑ. At the edge's own wavevector, the next band of its spin lies 0.07 eV higher. Among the states within 0.1 eV of the edge, that vertical distance falls to zero.", "Holes: 2100 mₑ along b, 3200 at 7° from the normal to the bc plane and 9400 at 7° from c, with a harmonic mean of 3400. Their density-of-states mass, with all bands and valleys, is 22.9 mₑ. At the edge's own wavevector, the next band of its spin lies 0.17 eV lower. Among the states within 0.1 eV of the edge, that vertical distance is no smaller.", "HSE06 puts a band edge in another valley, so the masses may differ from these.", "The magnetic cell is twice as large as the crystal's primitive cell. That folds the bands, so the next band can be the same one, brought from another wavevector."], "on_the_method": {"known_error": "We have no test on magnets or on bands as narrow as its electrons' and holes', whose masses depend strongly on the functional, and whose real carriers often hop as small polarons."}}, "run_times": {"this_property": ["r²SCAN+rVV10 single point with band energies, 6 runs (24 atoms, 81 k-points, spin-polarised): from 54 s (bands at 1 k-point) to 4.2 min (bands at 320 k-points) on 16 vCPUs (Intel Xeon), summing to 14 min.", "BoltzTraP2, band interpolation and Boltzmann transport (24 atoms, 24 bands, 348 irreducible k-points): 7 s on 4 vCPUs (AMD EPYC).", "Together these used 3.8 vCPU-hours."]}}